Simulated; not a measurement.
{"material": "amorphous Si₉₃Al₇ oxynitride with 93% N", "nominal_atomic_percent": {"Al": 2.99, "N": 53.28, "O": 4.01, "Si": 39.72}, "how_its_cells_were_made": "The learned potential PET-MAD-S 1.6 cooled 6 melts of about 101 atoms (starting temperature 3800 to 4400 K) at 83 to 96 K/ps, with its pressure corrected to DFT's, to 45% of their starting temperature, and then to 300 K in a few ps. VASP, in r²SCAN+rVV10 without spin, then relaxed each glass's atoms and volume at 0 K. Springs kept the hot anions from pairing. So fast a quench leaves more disorder than a real glass has, and the composition may really crystallise or unmix.", "cell": "Number 1 of 6. One cell's values scatter about the glass's.", "atoms_in_the_cell": {"Al": 3, "N": 55, "O": 4, "Si": 41}, "structure": {"method": "A learned potential's quench, last relaxed in r²SCAN+rVV10 by our DFT code.", "cubic_cell_side_angstrom": 10.397, "positions_angstrom": {"Al": [[0.59, 7.02, 2.11], [7.65, 4.63, 8.19], [3.19, 1.83, 3.92]], "N": [[9.73, 1.17, 1.26], [6.73, 6.49, 3.74], [0.6, 3.4, 2.74], [2.88, 1.03, 7.19], [4.95, 0.89, 8.91], [10.32, 6.68, 0.4], [9.04, 5.76, 8.61], [7.35, 2.67, 5.03], [8.07, 5.86, 1.5], [6.14, 3.6, 2.22], [3.25, 3.31, 8.67], [8.59, 3.27, 1.41], [7.33, 9.44, 4.97], [0.48, 7.91, 8.47], [1.17, 9.65, 6.29], [4.42, 1.88, 0.86], [3.84, 9.62, 0.87], [1.13, 3.3, 0.32], [0.22, 6.83, 6.24], [1.66, 10.38, 0.11], [6.36, 9.83, 0.35], [4.77, 9.9, 6.27], [0.72, 2.84, 7.7], [0.93, 1.95, 5.13], [4.98, 2.03, 4.24], [2.98, 8.08, 6.96], [2.35, 0.98, 2.51], [4.79, 6.09, 8.62], [8.69, 8.58, 7.4], [9.31, 9.27, 10.33], [7.02, 0.4, 7.33], [7.43, 7.44, 9.95], [5.38, 2.71, 6.99], [5.52, 7.37, 6.08], [9.96, 0.58, 8.75], [6.82, 4.77, 9.93], [7.34, 5.21, 6.34], [1.67, 5.11, 4.48], [3.93, 6.41, 2.94], [1.9, 5.33, 8.96], [3.96, 4.79, 0.5], [3.29, 3.68, 2.76], [7.89, 8.52, 2.24], [7.21, 0.96, 2.71], [9.8, 6.74, 3.5], [5.44, 8.9, 3.47], [9.75, 4.37, 5.09], [1.63, 8.55, 2.3], [5.16, 7.2, 0.9], [4.79, 4.88, 5.02], [2.58, 7.39, 0.05], [5.15, 8.64, 8.68], [3.02, 3.06, 5.49], [8.29, 2.95, 7.4], [9.29, 0.74, 6.21]], "O": [[1.86, 5.69, 1.77], [2.84, 10.2, 4.56], [0.2, 10.12, 3.85], [7.14, 1.79, 0.02]], "Si": [[8.75, 6.31, 10.29], [3.07, 0.76, 1.02], [5.51, 10.1, 7.81], [5.41, 7.29, 2.83], [6.15, 5.94, 5.32], [9.69, 1.8, 7.59], [1.53, 3.62, 9.02], [0.71, 3.54, 4.41], [4.1, 2.0, 7.98], [5.66, 8.88, 5.21], [8.13, 9.89, 6.4], [6.05, 6.35, 9.93], [4.51, 7.48, 7.53], [7.35, 4.37, 1.21], [8.07, 1.63, 1.36], [2.98, 9.88, 6.28], [8.29, 3.91, 5.74], [10.37, 0.26, 0.04], [10.21, 2.81, 1.39], [3.37, 5.08, 3.98], [9.65, 9.27, 8.65], [7.77, 8.83, 0.51], [3.47, 6.34, 1.25], [5.03, 8.8, 0.03], [7.06, 9.66, 3.26], [6.45, 2.32, 3.54], [8.2, 6.87, 2.88], [3.62, 4.93, 9.17], [0.15, 5.92, 4.81], [1.18, 6.74, 9.66], [1.73, 9.96, 3.27], [1.93, 2.29, 6.51], [1.3, 8.07, 6.87], [6.91, 2.01, 6.67], [2.31, 8.9, 0.77], [1.86, 4.04, 1.79], [4.55, 3.48, 1.56], [9.51, 7.0, 7.54], [5.71, 1.02, 0.0], [4.69, 3.22, 5.49], [0.27, 0.36, 5.33]]}}, "density": {"method": "The volume that VASP's r²SCAN+rVV10 gave after the learned potential's quench.", "known_error": "It was 4% from the measured density (root mean square) in 45 oxide glasses and dense films.", "g_per_cm3": 3.05}, "thermal_conductivity": {"method": "Calculated by the harmonic theory of Allen and Feldman, in r²SCAN+rVV10 without spin, by our plane-wave PAW DFT code. That relaxed the cell's atoms again at its volume, to 0.003 eV/Å, and found its force constants by perturbation theory, at 500 eV and Γ. They were interpolated to 4×4×4 wavevectors, with the long-ranged forces of the Born charges. A mode's diffusivity sums its couplings to the others by the heat flux, and we gave that sum's delta function a Gaussian's standard deviation of 1.8 meV, which is four spacings of the lower half of the modes. The modes have Bose–Einstein statistics, and the structure is frozen at every temperature. Anharmonicity, the long free paths of sound waves, any electrons' heat and a film's interfaces are left out.", "known_error": "It usually reads low, and it failed its check on films. For about 55 bulk oxide glasses at room temperature, it gave a median 0.8 of the measured value, and 0.65 to 1.1 for eight in ten. About a quarter of those were measured as diffusivities, which we multiplied by our own heat capacities. For 19 oxide and nitride films the median was 0.8 too, but that range was 0.5 to 1.6, and it predicted the changes between one laboratory's films no better than assuming none. In–Zn and In–Ga–Zn oxides read 0.45 to 0.75, and no oxide of Hf or Zr could be checked. Other temperatures are nearly unchecked, and the cold values can be much lower still, as Si₃N₄'s was at 100 K.", "cautions": ["Some of these results are doubtful; see the notes after them."], "at_300_k_w_per_m_k": 1.48, "along_x_y_and_z_at_300_k_w_per_m_k": [1.55, 1.44, 1.46], "by_temperature_w_per_m_k": {"100 K": 0.508, "150 K": 0.846, "200 K": 1.12, "250 K": 1.33, "300 K": 1.48, "400 K": 1.7, "500 K": 1.82, "600 K": 1.91}, "notes_on_the_results": {"cautions": ["In this cell, halving or doubling the Gaussian changes the value at 100 K by 18%."]}}, "dielectric_response": {"method": "Perturbation theory in r²SCAN+rVV10 by our DFT code, on a shifted 2×2×2 mesh, with the ions' part from the harmonic modes at Γ. One soft mode can dominate that part in a cell.", "known_error": "These weren't themselves checked against measurements. In 356 oxide cells both constants were a median 2% above those of a method in VASP, whose static constant erred by about 25% against measured oxides. That one was 1.6 to 1.8 times too high for five of nine films with much La or Zr, and only 0.4 to 0.6 of the four highest measured constants, those of Nb₂O₅, SrTa₂O₆, LaLuO₃ and a bismuth borate.", "electronic_dielectric_constant": 4.07, "static_dielectric_constant": 8.88, "mean_born_charges_e": {"Al": 2.9, "N": -2.46, "O": -2.05, "Si": 3.29}}, "run_times": ["r²SCAN+rVV10 relaxation, perturbation theory with a field and Allen–Feldman sums in our DFT code (103 atoms): 346 s on 16 vCPUs (AMD EPYC)."]}